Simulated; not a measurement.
{"formula": "Ag2NbF8", "space_group": "C2/m", "property": "orbital make-up of the electronic states", "method": {"name": "r²SCAN+rVV10, with Löwdin's projections of the states", "program": "our DFT code", "known_error": "In our tests on 61 crystals, our DFT code and VASP agreed within 0.05 eV on a centre and 1 point on a share nine times in ten, but another choice of orbitals often changes a share by 10 to 60% of itself, and typically moves a centre by 0.1 eV, or by 0.3 for an early metal's d and 0.7 for a metal's p."}, "notes": ["Our DFT code projects the states on free atoms' orbitals, made orthogonal by Löwdin's method, and our own script averages over energy, so counts and shares are approximate.", "A shell's centre is the mean energy of the middle 80% of its filled states, over all its element's atoms, and its marks are the means around their 10% and 90% points. Its count includes its share of the bonds, so a formally empty shell has one too.", "What a shell has below the lowest energy that is counted, as in the 2s bands of N, O and F, is left out, so its count can be short.", "Energies are from the Fermi level, and states are counted down to −12 eV. A shell may have gaps between its marks, so its centre is a mean and needn't be a level. Weight in a distant band can pull a mark far out, and the centre too.", "Densities of states are of both spins, and are converged to about 5%, except beside narrow peaks and in dips. Those at the Fermi level are averaged over about 0.1 eV, so beside a steep edge they take in its tail.", "The rest of the states lies in shells that aren't named, such as most elements' outer s, or in no orbital, as between the atoms. Most metals' empty p shells aren't projected on, so their neighbours' counts and shares take in part of that weight.", "The remaining notes are on the crystal's structure and ground state.", "Without a U, r²SCAN+rVV10 can turn an insulating oxide or halide with moments into a metal.", "r²SCAN+rVV10 can give a metal moments that are too large, or that the real one lacks, and can choose the wrong order."], "caution": "The crystal's structure or ground state is in some doubt; see the notes after the results.", "structure": {"cell": {"a": 9.526, "b": 7.66, "c": 4.448, "beta": 104.84}, "sites": [["Ag", "4i", 0.3638, 0, 0.6803], ["Nb", "2a", 0, 0, 0], ["F", "4i", 0.1262, 0, 0.7317], ["F", "4i", 0.3923, 0, 0.2004], ["F", "8j", 0.1188, 0.1778, 0.2365]], "relaxed_in": "r²SCAN+rVV10", "starting_structure": "a calculated one from the Alexandria database"}, "values": {"filled_shells": {"Ag 4d": {"electrons_per_atom": 9.6, "centre_eV": -1.82, "lower_mark_eV": -4.3, "upper_mark_eV": -0.8}, "Nb 4d": {"electrons_per_atom": 2.2, "centre_eV": -6.29, "lower_mark_eV": -7.2, "upper_mark_eV": -4.7}, "F 2p": {"electrons_per_atom": 5.5, "centre_eV": -4.49, "lower_mark_eV": -6.4, "upper_mark_eV": -2.7}}, "states_at_the_fermi_level_per_eV_per_atom": 0.11, "mean_states_per_eV_per_atom_in_ranges_from_the_fermi_level": {"−1.5 to 0 eV": 0.55, "−0.3 to 0 eV": 0.11, "0 to 0.3 eV": 0.13, "0 to 1.5 eV": 0.061}, "shares_at_the_fermi_level_percent": {"Ag 4d": 68, "F 2p": 29, "the rest": 2}, "states_at_the_fermi_level_per_eV_per_atom_of_its_element": {"Ag 4d": 0.41, "Nb 4d": 0.005, "F 2p": 0.044}}, "ground_state": {"method": "r²SCAN+rVV10", "program": "our DFT code", "energy_above_hull_meV_per_atom": 41, "magnetic_order": "ferromagnetic", "kind_of_order_is_decided_in_this_method": false}, "notes_on_the_results": {"notes": ["Within 1.5 eV of the Fermi level the density of states, per eV and atom and averaged over about 0.1 eV, is highest (1.00) at −1.10 eV. It stays above half of that from −2.08 to −0.73 eV, which reaches beyond those 1.5 eV. Within 1.5 eV of the Fermi level it is lowest (0.000) at the upper end of that range.", "The remaining notes are on the crystal's structure and ground state.", "The magnetic order is undecided, since the lowest states are too close to rank with confidence.", "The ground state's Fermi level lies about 0.5 eV below a gap of about 2.0 eV, with 1 hole between them for every 11 atoms."]}, "run_times": {"this_property": ["Our DFT code, r²SCAN+rVV10 single point with density of states (11 atoms, 288 k-points, 1,815-point k-mesh for the density of states, spin-polarised): 69 s on 16 vCPUs (AMD EPYC)."]}}